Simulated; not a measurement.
{"formula": "CaCuIn2", "space_group": "Cmcm", "property": "Seebeck coefficient against doping and temperature", "of": {"carriers": "holes"}, "method": {"name": "Boltzmann equation at a constant relaxation time, on r²SCAN's bands with spin–orbit coupling", "program": "The DFT code and BoltzTraP2 26.3.1", "known_error": "In our tests on six undoped semimetals at 300 K, it had the wrong sign in four, and missed the measured coefficients by 9 to 177 μV/K. In later tests with the DFT code on ScAs and WSi₂, whose bands overlap by over 1 eV, it had the right signs, and missed their small coefficients by up to 7 μV/K. Our only test on a doped crystal whose bands overlap by over 0.1 eV in r²SCAN was Cu₃SbSe₄, which is really a semiconductor, and there it missed measured coefficients by up to 340 μV/K."}, "notes": ["Each mass is that of one parabolic band with as many holes and the same conductivity or Seebeck coefficient. Those are of the holes alone, and count the undoped crystal's own among them. The Seebeck mass is null where no such band was found.", "The values without an axis are for grains of all orientations side by side.", "While one sign of carrier conducts, the coefficient depends on how the relaxation time changes with energy, and not on its length. The second set of values has scattering in proportion to the density of states, which in doped crystals missed measurements by more, nearly always falling short, and sometimes had the wrong sign. Among undoped semimetals it had the measured sign in CoSi, NbP, NbAs, TaAs and ScAs, but on r²SCAN's bands not in Fe₂VAl.", "Doping only moves the Fermi level in the static crystal's bands, which is crude at 10²¹ per cm³. Phonon drag and polarons are left out, and whether the crystal can be so doped or so heated isn't calculated."], "caution": "Some of these results are doubtful; see the notes after them.", "structure": {"cell": {"a": 4.432, "b": 10.74, "c": 7.431}, "sites": [["Ca", "4c", 0, 0.067, 0.25], ["Cu", "4c", 0, 0.7846, 0.25], ["In", "8f", 0, 0.3557, 0.0516]], "relaxed_in": "r²SCAN", "starting_structure": "a measured one from the Crystallography Open Database"}, "values": {"seebeck_coefficient_microvolt_per_K": null}, "ground_state": {"method": "r²SCAN", "program": "dft", "energy_above_hull_meV_per_atom": 39, "magnetic_order": "none"}, "notes_on_the_results": {"notes": ["The interpolation misses further points by about 22 meV and puts a band edge 57 meV beyond every calculated level, which is more than our check allows. So the figures are only a guide, and aren't counted as this crystal's values.", "The undoped crystal's own electrons and holes change the coefficient by 10 μV/K or more up to 10²¹ per cm³ at 300 K, up to 10²¹ at 600 K and up to 10²¹ at 900 K, and the second set's often at heavier doping and lower temperature too. Those values, of which some even have their sign reversed, hang on the overlap, and on giving electrons and holes the same relaxation time. r²SCAN can close a real gap.", "The bands have an overlap of 2.20 eV, against an overlap of 2.32 eV without spin–orbit coupling. A narrow gap or an overlap can change much with the method, and these results with it.", "Within 0.3 eV of their top, the valence bands have maxima at a point near k = (0.08, 1, 0.15) (4 valleys) and at a point near k = (0, 0.42, 0) (2 valleys, 0.20 eV lower). Here k is in the reciprocal axes of the conventional cell. Valleys with a barrier of under 15 meV between them count as one.", "BoltzTraP2 interpolated the bands from 812 k-points that symmetry leaves distinct, and misses further points in and around the overlap by about 22 meV.", "If the real crystal has a gap, even HSE06 may leave it too narrow or closed, since the structure was relaxed without one, which can move the bonds that set it.", "The undoped values hang on the overlap, and the coefficient above all on the assumption that electrons and holes have the same relaxation time. At 300 and 600 K the two sets disagree even in its sign, so the bands alone don't settle it.", "No doping that was calculated gives the coefficient the carriers' own sign, so they have no power factor."]}, "run_times": {"this_property": ["r²SCAN+SOC single point with band energies, 4 runs (8 atoms, 288 k-points): from 23 s (bands at 52 k-points) to 88 s (bands at 257 k-points) on 16 vCPUs (AMD EPYC), summing to 3.8 min.", "BoltzTraP2, band interpolation and Boltzmann transport (8 atoms, 11 bands, 812 irreducible k-points): 32 s on 4 vCPUs (AMD EPYC).", "BoltzTraP2, band interpolation and search for valleys (8 atoms, 11 bands, 812 irreducible k-points): 24 s on 4 vCPUs (AMD EPYC).", "Together these used 65 vCPU-minutes."]}}